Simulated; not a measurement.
{"formula": "PdAg3", "space_group": "I4/mmm", "property": "Bader charges", "method": {"name": "r²SCAN, with Bader's analysis of the density", "program": "our DFT code", "known_error": "In our tests on over 100 crystals, our DFT code's and VASP's mean charges of an element differed by 0.01 e in the median, and by about 0.3 e at most, in perchlorates, where our DFT code's match a calculation with all the electrons."}, "notes": ["A Bader charge is not an oxidation state: in a salt it's usually smaller, and in an alloy it also counts how the atoms share the space.", "Our own script averages the atoms' charges, and gives any maximum of the density on a bond between two like atoms of a non-metal or metalloid to those atoms.", "Electrons between the atoms, as in an electride, count as an atom's unless the density has a maximum there."], "structure": {"cell": {"a": 4.075, "c": 7.993}, "sites": [["Pd", "2a", 0, 0, 0], ["Ag", "2b", 0, 0, 0.5], ["Ag", "4d", 0, 0.5, 0.25]], "relaxed_in": "r²SCAN", "starting_structure": "a calculated one from the Materials Project"}, "values": {"mean_charges_e": {"Pd": -0.22, "Ag": 0.07}, "mean_basin_volumes_Å3": {"Pd": 17.3, "Ag": 16.4}}, "ground_state": {"method": "r²SCAN", "program": "our DFT code", "energy_above_hull_meV_per_atom": 0, "magnetic_order": "none"}, "run_times": {"this_property": ["Our DFT code, r²SCAN single point with Bader charges (4 atoms, 3,456 k-points): 17 s on 4 vCPUs (AMD EPYC)."]}}